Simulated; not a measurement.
{"formula": "NaBa4Bi3O12", "space_group": "Im-3m", "property": "Seebeck coefficient against doping and temperature", "of": {"carriers": "holes"}, "method": {"name": "Boltzmann equation at a constant relaxation time, on r²SCAN's bands with spin–orbit coupling", "program": "The DFT code and BoltzTraP2 26.3.1", "known_error": "In our only tests with gaps over 1 eV in r²SCAN, on three oxides and TiCoSb, whose gaps reach 2.2 eV, it fell short of all 14 measured coefficients, typically by a third."}, "notes": ["BoltzTraP2 interpolated the bands from 47 k-points that symmetry leaves distinct, and misses further points near the edges by about 2 meV.", "Each mass is that of one parabolic band with as many holes and the same conductivity or Seebeck coefficient. Those are of the holes alone, and count the undoped crystal's own among them.", "While one sign of carrier conducts, the coefficient depends on how the relaxation time changes with energy, and not on its length. The second set of values has scattering in proportion to the density of states, which in doped crystals missed measurements by more, nearly always falling short, and sometimes had the wrong sign.", "Doping only moves the Fermi level in the static crystal's bands, which is crude at 10²¹ per cm³. Phonon drag and polarons are left out, and whether the crystal can be so doped or so heated isn't calculated.", "The remaining notes are on the crystal's structure and ground state.", "The gap in r²SCAN is typically 20 to 30% too narrow, by our tests."], "caution": "Some of these results are doubtful; see the notes after them.", "structure": {"cell": {"a": 8.559}, "sites": [["Na", "2a", 0, 0, 0], ["Ba", "8c", 0.25, 0.25, 0.25], ["Bi", "6b", 0, 0.5, 0.5], ["O", "12d", 0.25, 0, 0.5], ["O", "12e", 0.2663, 0, 0]], "relaxed_in": "r²SCAN", "starting_structure": "a calculated one from the Materials Project"}, "values": {"net_doping_per_cm3": [1e+18, 1e+19, 1e+20, 1e+21], "seebeck_coefficient_microvolt_per_K": {"300 K": [738, 540, 344, 158], "600 K": [810, 612, 414, 218], "900 K": [484, 640, 446, 248]}, "seebeck_coefficient_with_scattering_by_density_of_states_microvolt_per_K": {"300 K": [666, 468, 276, 113], "600 K": [759, 568, 370, 180], "900 K": [-692, 299, 412, 220]}, "conductivity_over_relaxation_time_1e18_per_ohm_m_s": {"300 K": [0.011, 0.11, 1.1, 10], "600 K": [0.0086, 0.086, 0.85, 8.0], "900 K": [0.0088, 0.067, 0.67, 6.4]}, "undoped_seebeck_coefficient_microvolt_per_K": {"900 K": -515}, "undoped_seebeck_coefficient_with_scattering_by_density_of_states_microvolt_per_K": {"900 K": -596}, "undoped_conductivity_over_relaxation_time_1e18_per_ohm_m_s": {"900 K": 0.013}, "undoped_carriers_of_each_sign_per_cm3": {"900 K": 1.6e+17}, "fermi_level_below_the_valence_band_top_eV": {"300 K": [-0.15, -0.09, -0.03, 0.04], "600 K": [-0.37, -0.25, -0.13, 0.0], "900 K": [-0.61, -0.43, -0.25, -0.07]}, "conductivity_mass_in_electron_masses": {"300 K": [2.5, 2.5, 2.6, 2.8], "600 K": [3.3, 3.3, 3.3, 3.5], "900 K": [4.2, 4.2, 4.2, 4.4]}, "seebeck_mass_in_electron_masses": {"300 K": [6.7, 6.7, 6.7, 6.6], "600 K": [5.8, 5.8, 5.8, 5.6], "900 K": [5.0, 5.0, 5.0, 4.8]}, "highest_power_factor_over_relaxation_time_1e10_W_per_m_K2_s": {"300 K": 25, "600 K": 38, "900 K": 39}, "doping_at_that_power_factor_per_cm3": {"300 K": 9e+20, "600 K": 1e+21, "900 K": 1e+21}, "seebeck_coefficient_at_that_power_factor_microvolt_per_K": {"300 K": 163, "600 K": 218, "900 K": 248}, "gap_of_these_bands_eV": 1.15}, "ground_state": {"method": "r²SCAN", "program": "dft", "energy_above_hull_meV_per_atom": 0, "magnetic_order": "none"}, "notes_on_the_results": {"notes": ["The undoped crystal's own electrons and holes change the coefficient by 10 μV/K or more up to 10¹⁸ per cm³ at 900 K, and the second set's often at heavier doping and lower temperature too. Those values hang on the gap, and on giving electrons and holes the same relaxation time. r²SCAN usually makes a gap too narrow. HSE06 gives these bands a gap of 2.13 eV.", "The bands have a gap of 1.15 eV, against a gap of 1.12 eV without spin–orbit coupling.", "Within 0.3 eV of their top, the valence bands have maxima at H (one valley, shared by 2 bands), at H (one valley, 0.02 eV lower) and at Γ (one valley, shared by 2 bands, 0.06 eV lower). Valleys with a barrier of under 15 meV between them count as one.", "The undoped values hang on the gap, and the coefficient above all on the assumption that electrons and holes have the same relaxation time. At 300 and 600 K the gap is too wide for the sums to give them.", "The highest power factor is sought among the dopings of 10¹⁷ to 10²¹ per cm³ that give the coefficient the carriers' own sign, and leave the Fermi level within 0.5 eV of the gap. At 600 and 900 K it is still rising at one of those limits."]}, "run_times": {"this_property": ["r²SCAN+SOC single point with band energies, 3 runs (20 atoms, 3×3×3 k-mesh): from 9 s (bands at 8 k-points) to 29 s (bands at 57 k-points) on 16 vCPUs (AMD EPYC), summing to 49 s.", "BoltzTraP2, band interpolation and Boltzmann transport (20 atoms, 19 bands, 47 irreducible k-points): 7 s on 4 vCPUs (AMD EPYC).", "BoltzTraP2, band interpolation and search for valleys (20 atoms, 19 bands, 47 irreducible k-points): 3 s on 4 vCPUs (AMD EPYC).", "Together these used 14 vCPU-minutes."]}}